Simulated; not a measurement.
{"formula": "UHSe2", "space_group": "R3m", "property": "effective masses", "method": {"name": "r²SCAN+rVV10 without spin–orbit coupling or phonons, as the bare bands' conductivity masses, averaged over each edge's carriers at 300 K", "program": "The DFT code and BoltzTraP2 26.3.1"}, "notes": ["A carrier's mass is the harmonic mean over directions.", "The distance to the next band is the least at one k-point, among the states within 0.1 eV of the edge.", "The moments are held in their order, which a real crystal may have lost at 300 K. Another order, even of nearly the same energy, can halve or double a heavy mass.", "Values are capped at 50 mₑ. A heavier mass is only rough, and the interpolation's noise can make it far too light.", "In reality an actinide's 5f bands are much changed by spin–orbit coupling and by correlation, which are left out, so the figures for any edge that is made of them are only a rough guide.", "The remaining notes are on the crystal's structure and ground state.", "A partly filled 5f shell has several states in r²SCAN, and a calculation can end in one that is up to 0.1 eV per atom above the lowest, with another gap and another ranking of the magnetic orders.", "The ground state's moments on uranium are the spins alone, without the orbital moments that spin–orbit coupling brings. The real moments on uranium, and their order, may be quite different, or they may vanish.", "r²SCAN puts the filled 5f levels of uranium too high and the empty ones too low, so the real gap may be much wider than r²SCAN's.", "With spin–orbit coupling a gap in r²SCAN+rVV10 is usually too narrow, so it needn't be nearer the real one than the gap without.", "r²SCAN+rVV10 can choose the wrong magnetic order, or give one to a crystal that really has none."], "caution": "Some of these results are doubtful; see the notes after them.", "values": {"electron_mass_mₑ": 7.6, "electron_masses_by_direction_mₑ": {"in the ab plane": 5.1, "along c": "over 50"}, "electron_density_of_states_mass_mₑ": 12, "effective_density_of_conduction_states_at_300_K_per_cm3": 9.8e+20, "distance_to_the_next_conduction_band_of_its_spin_eV": 0.21, "hole_mass_mₑ": 6.2, "hole_masses_by_direction_mₑ": {"in the ab plane": 4.1, "along c": "over 50"}, "hole_density_of_states_mass_mₑ": 6.0, "effective_density_of_valence_states_at_300_K_per_cm3": 3.7e+20, "distance_to_the_next_valence_band_of_its_spin_eV": 0.65}, "structure": {"cell": {"a": 3.808, "c": 19.804}, "sites": [["U", "3a", 0, 0, 0], ["H", "3a", 0, 0, 0.3334], ["Se", "3a", 0, 0, 0.5773], ["Se", "3a", 0, 0, 0.7559]], "relaxed_in": "r²SCAN+rVV10", "starting_structure": "a calculated one from the Alexandria database"}, "ground_state": {"method": "r²SCAN+rVV10", "program": "dft", "energy_above_hull_meV_per_atom": 89, "magnetic_order": "antiferromagnetic", "kind_of_order_is_decided_in_this_method": false}, "notes_on_the_results": {"notes": ["Spin–orbit coupling, which is left out, takes much of r²SCAN+rVV10's gap, so the real masses may be far from these, and even several times lighter.", "Electrons: 5.10 mₑ in the ab plane and 1700 along c, with a harmonic mean of 7.64. Their density-of-states mass, with all bands and valleys, is 11.5 mₑ. At the edge's own wavevector, the next band of its spin lies 0.24 eV higher. Among the states within 0.1 eV of the edge, that vertical distance falls to about 0.21 eV.", "Holes: 4.11 mₑ in the ab plane and over 100000 along c, with a harmonic mean of 6.17. Their density-of-states mass, with all bands and valleys, is 6.01 mₑ. At the edge's own wavevector, the next band of its spin lies 1.14 eV lower. Among the states within 0.1 eV of the edge, that vertical distance falls to about 0.65 eV.", "The gap of these bands, 0.27 eV, is well under HSE06's, 1.82, so their edges may be other states than the real ones, or have other shapes.", "The magnetic cell is twice as large as the crystal's primitive cell. That folds the bands, so the next band can be the same one, brought from another wavevector.", "The remaining notes are on the crystal's structure and ground state.", "The magnetic order is undecided, since the lowest states are too close to rank with confidence."], "on_the_method": {"known_error": "We have no test on magnets or on bands as narrow as its electrons' and holes', whose masses depend strongly on the functional, and whose real carriers often hop as small polarons."}}, "run_times": {"this_property": ["r²SCAN+rVV10 single point with band energies, 4 runs (8 atoms, 256 k-points, spin-polarised): from 12 s (bands at 49 k-points) to 34 s (bands at 320 k-points) on 16 vCPUs (AMD EPYC), summing to 99 s.", "r²SCAN+rVV10 single point with band energies (8 atoms, 256 k-points, bands at 2 k-points, spin-polarised): 11 s on 4 vCPUs (AMD EPYC).", "BoltzTraP2, band interpolation and Boltzmann transport (8 atoms, 8 bands, 240 irreducible k-points): 8 s on 4 vCPUs (Intel Xeon).", "Together these used 28 vCPU-minutes."]}}